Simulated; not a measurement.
{"formula": "Hf3Fe2Pd2As4", "space_group": "Pm", "property": "relaxed structure and formation energy", "method": {"name": "r²SCAN", "program": "dft", "known_error": "On magnetic metals in our tests, it missed measured formation enthalpies by 0.08 eV per atom and volumes by 2% on average. Its competing phases and elements may have used any of our builds. Put on one zero, their energies agreed within 0.13 meV per atom in nine of ten, but about one magnetic run in fifty ended in another state."}, "notes": ["A learned potential took the relaxation's first steps, and DFT finished it. No distortion of lower symmetry was looked for, except any that an order of spins or orbitals brings, so the crystal may be unstable against one.", "The values with spin–orbit coupling rest on a further run, with no atom moved and the spins started along c. All the others leave it out.", "The hull is built from a list of measured and predicted phases of these elements, in the same method. Most of those were relaxed by a learned potential and then loosely by DFT, which in a few left the potential's cell as it was.", "In our tests the cohesive energies of 22 transition metals missed by 0.4 eV per atom on average, and a compound carries its elements' errors in proportion.", "The states at the Fermi level are averaged over about 0.1 eV.", "A label such as Hf1 counts that element's sites, in the structure's order.", "Our list of phases has no other structure of this formula, so none was compared.", "r²SCAN puts the magnetic metals Cr, Fe and Co too low in energy beside many of their compounds, so one that has been made can seem unstable, most of all where that element is among its competing phases. In our tests, the formation energies of CoSb, Co₂P, Zr₂Co, HfCo₂, FeGe, FeSi and Cr₃Si lay about 0.1 to 0.2 eV per atom above measured ones, but those of Pt's alloys with Cr or Fe (CrPt₃, FePt, FePt₃ and Fe₃Pt) lay about as far below.", "r²SCAN can give a metal moments that are too large, or that the real one lacks, and can choose the wrong order."], "values": {"formation_energy_eV_per_atom": -0.711, "energy_above_hull_meV_per_atom": 40, "cohesive_energy_eV_per_atom": 5.08, "band_gap_eV": 0.0, "states_at_fermi_level_per_eV_per_atom": 0.16, "unenhanced_sommerfeld_coefficient_mJ_per_K2_per_mol_of_atoms": 0.37, "density_g_per_cm3": 10.14, "volume_Å3_per_atom": 17.26, "magnetic_order": "ferromagnetic", "kind_of_order_is_decided_in_this_method": true, "net_moment_μB_per_formula_unit": 4.13, "formation_energy_with_spin_orbit_eV_per_atom": -0.709, "band_gap_with_spin_orbit_eV": 0.0, "states_at_fermi_level_with_spin_orbit_per_eV_per_atom": 0.16, "dimensions_of_bonding": 3, "is_polar": true, "nearest_neighbours_Å": {"Fe–As": 2.44, "Fe–Fe": 2.46, "Pd–As": 2.48, "Hf–As": 2.59}, "neighbours": {"Hf1": "5 As (1 at 2.59, 2 at 2.71 and 2 at 2.74 Å), 3 Pd (1 at 2.98 and 2 at 3.01 Å), 3 Fe (2 at 3.12 and 1 at 3.35 Å) and 2 Hf at 3.38 and 3.50 Å", "Hf2": "5 As (2 at 2.71 and 3 at 2.89 Å), 3 Fe (1 at 2.71 and 2 at 3.01 Å), 3 Pd (2 at 2.87 and 1 at 3.22 Å) and 4 Hf (1 at 3.38, 2 at 3.41 and 1 at 3.50 Å)", "Hf3": "5 As (2 at 2.71, 2 at 2.80 and 1 at 2.82 Å), 3 Fe (1 at 2.77 and 2 at 3.02 Å), 3 Pd (2 at 2.97 and 1 at 3.10 Å) and 2 Hf at 3.41 Å [1 more As at 3.80 Å]", "Fe1": "4 As (2 at 2.44, 1 at 2.50 and 1 at 2.53 Å), 2 Fe at 2.46 Å and 4 Hf (1 at 2.71, 2 at 3.02 and 1 at 3.35 Å)", "Fe2": "2 Fe at 2.46 Å, 4 As (1 at 2.49, 2 at 2.52 and 1 at 2.54 Å) and 5 Hf (1 at 2.77, 2 at 3.01 and 2 at 3.12 Å) [FeAs₄ tetrahedron, angles 99 to 119°]", "Pd1": "4 As (1 at 2.48, 2 at 2.57 and 1 at 2.65 Å), 2 Pd at 2.92 Å and 4 Hf (2 at 2.97, 1 at 2.98 and 1 at 3.22 Å) [PdAs₄ tetrahedron, angles 91 to 121°]", "Pd2": "4 As (2 at 2.57, 1 at 2.62 and 1 at 2.79 Å), 5 Hf (2 at 2.87, 2 at 3.01 and 1 at 3.10 Å) and 2 Pd at 2.92 Å", "As1": "1 Fe at 2.50 Å, 3 Pd (2 at 2.57 and 1 at 2.65 Å) and 3 Hf (2 at 2.71 and 1 at 2.89 Å)", "As2": "1 Pd at 2.48 Å, 3 Fe (2 at 2.52 and 1 at 2.53 Å) and 3 Hf (1 at 2.59 and 2 at 2.80 Å)", "As3": "3 Fe (2 at 2.44 and 1 at 2.54 Å), 1 Pd at 2.62 Å and 4 Hf (2 at 2.71 and 2 at 2.89 Å)", "As4": "1 Fe at 2.49 Å, 3 Pd (2 at 2.57 and 1 at 2.79 Å) and 5 Hf (2 at 2.71, 2 at 2.74 and 1 at 2.82 Å)"}, "lowest_mixture_of_other_formulas": [{"formula": "Hf3Pd4As4", "space_group": "Pm", "share_of_atoms": 0.449, "formation_energy_eV_per_atom": -0.847, "structure_is_from": "OQMD"}, {"formula": "HfAs", "space_group": "P6_3/mmc", "share_of_atoms": 0.301, "formation_energy_eV_per_atom": -1.151, "structure_is_from": "the Materials Project"}, {"formula": "Fe14As", "space_group": "P-1", "share_of_atoms": 0.195, "formation_energy_eV_per_atom": -0.029, "structure_is_from": "our own calculations"}, {"formula": "PdAs2", "space_group": "Pa-3", "share_of_atoms": 0.056, "formation_energy_eV_per_atom": -0.345, "structure_is_from": "the Materials Project"}], "energy_above_that_mixture_meV_per_atom": 40}, "structure": {"cell": {"a": 6.562, "b": 3.822, "c": 7.572, "beta": 88.61}, "sites": [["Hf", "1a", 0, 0, 0], ["Hf", "1a", 0.494, 0, 0.8637], ["Hf", "1b", 0.5859, 0.5, 0.4977], ["Fe", "1a", 0.4369, 0, 0.22], ["Fe", "1b", 0.6545, 0.5, 0.1349], ["Pd", "1a", 0.9008, 0, 0.6182], ["Pd", "1b", 0.202, 0.5, 0.7435], ["As", "1a", 0.2936, 0, 0.5287], ["As", "1a", 0.8076, 0, 0.3027], ["As", "1b", 0.2744, 0.5, 0.082], ["As", "1b", 0.7853, 0.5, 0.8241]], "relaxed_in": "r²SCAN", "before_relaxation": {"source": "a calculated one from the Open Quantum Materials Database", "space_group": "Pm", "cell": {"a": 6.519, "b": 3.862, "c": 7.5, "beta": 90.05}, "sites": [["Hf", "1a", 0, 0, 0], ["Hf", "1a", 0.488, 0, 0.8618], ["Hf", "1b", 0.5651, 0.5, 0.489], ["Fe", "1a", 0.4179, 0, 0.2215], ["Fe", "1b", 0.6488, 0.5, 0.1267], ["Pd", "1a", 0.8848, 0, 0.6141], ["Pd", "1b", 0.1912, 0.5, 0.7407], ["As", "1a", 0.2729, 0, 0.5203], ["As", "1a", 0.7838, 0, 0.2936], ["As", "1b", 0.2736, 0.5, 0.0916], ["As", "1b", 0.7769, 0.5, 0.8212]]}}, "notes_on_the_results": {"notes": ["Through its 5 As, Hf1 shares edges with 4 Hf, 3 Fe and 3 Pd, and corners with 8 Hf (Hf–As–Hf 131 to 144°), 5 Fe and 3 Pd. Through its 5 As, Hf2 shares edges with 6 Hf, 3 Fe and 3 Pd, and corners with 4 Hf (Hf–As–Hf 131 to 144°), 3 Fe and 5 Pd. Through its 5 As, Hf3 shares edges with 4 Hf, 3 Fe and 3 Pd, and corners with 4 Hf (Hf–As–Hf 133 to 135°), 3 Fe and 5 Pd. Through its 4 As, Fe1 shares edges with 4 Hf and 2 Fe, and corners with 6 Hf, 2 Fe (Fe–As–Fe 103°) and 6 Pd. Through its 4 As, Fe2 shares edges with 5 Hf and 2 Fe, and corners with 5 Hf, 2 Fe (Fe–As–Fe 99°) and 6 Pd. Through its 4 As, Pd1 shares edges with 4 Hf and 2 Pd, and corners with 8 Hf, 6 Fe and 2 Pd (Pd–As–Pd 96°). Through its 4 As, Pd2 shares edges with 5 Hf and 2 Pd, and corners with 5 Hf, 6 Fe and 2 Pd (Pd–As–Pd 96°).", "The formation energy is relative to hcp Hf, ferromagnetic bcc Fe, fcc Pd (ferromagnetic in r²SCAN, unlike the real metal; the moments lower that metal by about 10 meV per Pd atom) and black As (not its usual form).", "It has no gap, as the valence and conduction bands overlap, by at least 0.48 eV.", "With spin–orbit coupling it has no gap, as the valence and conduction bands, of both spins together, overlap by at least 0.45 eV. Without it there is none, as they overlap by at least 0.48 eV. The two overlaps come from different k-points, so a change in them needn't all be the coupling's."]}, "run_times": {"relaxation_and_ground_state": ["The learned potential PET-OMat, first guess at the structure, which DFT may not use (11 atoms): 13 s on 4 vCPUs (AMD EPYC).", "r²SCAN single point, 2 runs (11 atoms): 31 s (48 k-points, spin-polarised) and 32 s (240 k-points, light settings) on 4 vCPUs (AMD EPYC).", "r²SCAN single point, 22 runs (spin-polarised): from 18 s (11 atoms, 240 k-points, light settings) to 2.4 min (44 atoms, 64 k-points, light settings) on 16 vCPUs (AMD EPYC), summing to 22 min.", "r²SCAN relaxation, 5 runs (spin-polarised): from 66 s (22 atoms, 100 k-points, 6 steps) to 3.1 min (22 atoms, 112 k-points, 8 steps) on 16 vCPUs (AMD EPYC), summing to 9.8 min.", "r²SCAN single point with band energies, 3 runs (11 atoms, 480 k-points, spin-polarised): from 36 s (bands at 15 k-points) to 1.9 min (bands at 335 k-points) on 16 vCPUs (AMD EPYC), summing to 3.4 min.", "r²SCAN single point with density of states (11 atoms, 96 k-points, 768-point k-mesh for the density of states, spin-polarised): 38 s on 16 vCPUs (AMD EPYC).", "r²SCAN+SOC single point with density of states (11 atoms, 96 k-points, 768-point k-mesh for the density of states): 2.3 min on 16 vCPUs (AMD EPYC).", "r²SCAN+SOC single point with band energies (11 atoms, 96 k-points, bands at 18 k-points): 51 s on 16 vCPUs (AMD EPYC).", "Together these used 10 vCPU-hours."]}}